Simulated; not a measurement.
{"material": "amorphous Si₀.₇Al₀.₃O₁.₃₅N₀.₃₄ on GaN", "family": "amorphous insulators on GaN and silicon carbide", "design": {"channel": "GaN", "host": "Si", "guest": "Al", "share": 0.3, "nitrogen": 0.2}, "what": "one periodic stack of amorphous Si₀.₇Al₀.₃O₁.₃₅N₀.₃₄ and GaN(0001), with two interfaces", "formula": "Al14Ga120H18N138O69Si33", "method": "Quenched from the melt with the learned potential PET-MAD, and partly relaxed in r²SCAN with the channel's inner planes held. The barriers use this stack's line-up, HSE06 edges for the channel, and dielectric-dependent PBE0 edges for the vibrating glass. The channel is two mirrored halves, whose backs are capped with hydrogen and face each other across a gap.", "check_against_measurements": {"summary": "Barriers for holes were compared with 18 photoemission values from three groups, mostly of simple oxides on GaN. A change of insulator within one group's values was 0.63 eV off, against 1.03 eV for predicting no change, but among the metal oxides alone it was hardly better than predicting no change. Barriers for electrons failed the same check (1.6 eV off, no better than no change), and oxynitrides, the interface's own dipole and the other properties are unchecked.", "properties": {"barrier for holes": {"bar": "missed, with an error in a change of 0.63 eV, where 0.5 was allowed and predicting no change gives 1.03", "least_change_taken_as_resolved": "0.65 eV"}}, "failed": {"barrier for electrons": "an error in a change of 1.63 eV, against a bar of 0.50 and 1.60 for predicting no change"}}, "known_limit": "Against 12 measured cases on GaN and SiC, ten of this method's conduction edges were within about 0.8 eV, as often high as low. MgO's was about 3 eV too low, and that of an oxide of Al and Ti 1.5 eV too high. So a change in the barrier for electrons between insulators was no better than predicting none.", "caveats": ["By our own rule, a cell is partly crystallised if its cations' strongest Bragg peak is over half a perfect crystal's. Glassy ones have 0.15 to 0.4 of it, and some lie between.", "The hybrid's gaps of these glasses can miss those of real films by about 2 eV either way. Silica's is 9.9 eV against a measured 8.9 (Afanas'ev and Stesmans, 2000), and MgO's barriers on GaN are 2.3 eV for holes and 0.1 for electrons, against a measured 1.2 and 2.8 (Supardan and colleagues, 2019)."], "against_photoemission": "This very pair wasn't compared. In the check's SiO₂ on GaN, the barrier for holes is within 0.1 eV of the median of 2 series of measurements (whose values span 1.2 eV). Nitrogen moves the valence edge, and this design may miss by another amount.", "quench_ps": 13.8, "partly_crystallised": false, "strongest_bragg_peak_of_the_cations": 0.214, "barriers_ev": {"electrons": 3.537, "holes": 0.568}, "r2scan_gap_at_one_k_point_ev": 0.128, "largest_force_left_ev_angstrom": 0.086, "structure_from_learned_potential": {"lattice_angstrom": [[9.567, 5.524, 0.0], [-9.567, 5.524, 0.0], [0.0, 0.0, 46.554]], "sites_fractional": [["Ga", 0.0065, 0.5078, 0.6006], ["Ga", 0.1692, 0.8412, 0.605], ["Ga", 0.9911, 0.9973, 0.6059], ["Ga", 0.1671, 0.3369, 0.6027], ["Ga", 0.3423, 0.6762, 0.6042], ["Ga", 0.3315, 0.1634, 0.5952], ["Ga", 0.5163, 0.5007, 0.6023], ["Ga", 0.6699, 0.8273, 0.605], ["Ga", 0.5077, 0.0124, 0.6016], ["Ga", 0.6672, 0.3509, 0.6039], ["Ga", 0.8156, 0.6622, 0.6018], ["Ga", 0.8352, 0.1798, 0.6024], ["N", 0.1738, 0.6767, 0.59], ["N", 0.3333, 0.9983, 0.5881], ["N", 0.1621, 0.1638, 0.5912], ["N", 0.34, 0.5019, 0.5919], ["N", 0.5088, 0.8424, 0.5902], ["N", 0.4939, 0.3273, 0.5866], ["N", 0.6608, 0.669, 0.5846], ["N", 0.8337, 0.0071, 0.5908], ["N", 0.6732, 0.1826, 0.588], ["N", 0.8417, 0.5071, 0.5883], ["N", 0.9965, 0.8339, 0.5919], ["N", 0.0048, 0.3401, 0.5882], ["Ga", 0.1682, 0.6687, 0.5474], ["Ga", 0.3334, 0.9978, 0.5459], ["Ga", 0.1639, 0.1658, 0.5467], ["Ga", 0.3355, 0.5011, 0.548], ["Ga", 0.5025, 0.8344, 0.5478], ["Ga", 0.5014, 0.3343, 0.5453], ["Ga", 0.6662, 0.6675, 0.5449], ["Ga", 0.8324, 1.0, 0.548], ["Ga", 0.668, 0.1693, 0.5467], ["Ga", 0.8339, 0.5004, 0.5468], ["Ga", 0.9993, 0.8332, 0.5482], ["Ga", 0.9997, 0.3338, 0.5464], ["N", 0.0, 0.5, 0.5331], ["N", 0.1667, 0.8333, 0.5331], ["N", 0.0, 0.0, 0.5331], ["N", 0.1667, 0.3333, 0.5331], ["N", 0.3333, 0.6667, 0.5331], ["N", 0.3333, 0.1667, 0.5331], ["N", 0.5, 0.5, 0.5331], ["N", 0.6667, 0.8333, 0.5331], ["N", 0.5, 0.0, 0.5331], ["N", 0.6667, 0.3333, 0.5331], ["N", 0.8333, 0.6667, 0.5331], ["N", 0.8333, 0.1667, 0.5331], ["Ga", 0.0, 0.5, 0.4911], ["Ga", 0.1667, 0.8333, 0.4911], ["Ga", 0.0, 0.0, 0.4911], ["Ga", 0.1667, 0.3333, 0.4911], ["Ga", 0.3333, 0.6667, 0.4911], ["Ga", 0.3333, 0.1667, 0.4911], ["Ga", 0.5, 0.5, 0.4911], ["Ga", 0.6667, 0.8333, 0.4911], ["Ga", 0.5, 0.0, 0.4911], ["Ga", 0.6667, 0.3333, 0.4911], ["Ga", 0.8333, 0.6667, 0.4911], ["Ga", 0.8333, 0.1667, 0.4911], ["N", 0.1667, 0.6667, 0.4774], ["N", 0.3333, 1.0, 0.4774], ["N", 0.1667, 0.1667, 0.4774], ["N", 0.3333, 0.5, 0.4774], ["N", 0.5, 0.8333, 0.4774], ["N", 0.5, 0.3333, 0.4774], ["N", 0.6667, 0.6667, 0.4774], ["N", 0.8333, 1.0, 0.4774], ["N", 0.6667, 0.1667, 0.4774], ["N", 0.8333, 0.5, 0.4774], ["N", 0.0, 0.8333, 0.4774], ["N", 1.0, 0.3333, 0.4774], ["Ga", 0.1667, 0.6667, 0.4353], ["Ga", 0.3333, 1.0, 0.4353], ["Ga", 0.1667, 0.1667, 0.4353], ["Ga", 0.3333, 0.5, 0.4353], ["Ga", 0.5, 0.8333, 0.4353], ["Ga", 0.5, 0.3333, 0.4353], ["Ga", 0.6667, 0.6667, 0.4353], ["Ga", 0.8333, 1.0, 0.4353], ["Ga", 0.6667, 0.1667, 0.4353], ["Ga", 0.8333, 0.5, 0.4353], ["Ga", 0.0, 0.8333, 0.4353], ["Ga", 1.0, 0.3333, 0.4353], ["N", 0.0, 0.5, 0.4216], ["N", 0.1667, 0.8333, 0.4216], ["N", 0.0, 0.0, 0.4216], ["N", 0.1667, 0.3333, 0.4216], ["N", 0.3333, 0.6667, 0.4216], ["N", 0.3333, 0.1667, 0.4216], ["N", 0.5, 0.5, 0.4216], ["N", 0.6667, 0.8333, 0.4216], ["N", 0.5, 0.0, 0.4216], ["N", 0.6667, 0.3333, 0.4216], ["N", 0.8333, 0.6667, 0.4216], ["N", 0.8333, 0.1667, 0.4216], ["Ga", 0.0, 0.5, 0.3795], ["Ga", 0.1667, 0.8333, 0.3795], ["Ga", 0.0, 0.0, 0.3795], ["Ga", 0.1667, 0.3333, 0.3795], ["Ga", 0.3333, 0.6667, 0.3795], ["Ga", 0.3333, 0.1667, 0.3795], ["Ga", 0.5, 0.5, 0.3795], ["Ga", 0.6667, 0.8333, 0.3795], ["Ga", 0.5, 0.0, 0.3795], ["Ga", 0.6667, 0.3333, 0.3795], ["Ga", 0.8333, 0.6667, 0.3795], ["Ga", 0.8333, 0.1667, 0.3795], ["N", 0.1667, 0.6667, 0.3658], ["N", 0.3333, 1.0, 0.3658], ["N", 0.1667, 0.1667, 0.3658], ["N", 0.3333, 0.5, 0.3658], ["N", 0.5, 0.8333, 0.3658], ["N", 0.5, 0.3333, 0.3658], ["N", 0.6667, 0.6667, 0.3658], ["N", 0.8333, 1.0, 0.3658], ["N", 0.6667, 0.1667, 0.3658], ["N", 0.8333, 0.5, 0.3658], ["N", 0.0, 0.8333, 0.3658], ["N", 1.0, 0.3333, 0.3658], ["H", 0.3333, 1.0, 0.3439], ["H", 0.1667, 0.1667, 0.3439], ["H", 0.3333, 0.5, 0.3439], ["H", 0.5, 0.8333, 0.3439], ["H", 0.6667, 0.6667, 0.3439], ["H", 0.6667, 0.1667, 0.3439], ["H", 0.8333, 0.5, 0.3439], ["H", 0.0, 0.8333, 0.3439], ["H", 1.0, 0.3333, 0.3439], ["Ga", 0.9921, 0.5078, 0.9986], ["Ga", 0.1698, 0.8292, 0.0005], ["Ga", 0.0063, 0.9971, 0.0004], ["Ga", 0.1701, 0.3356, 0.0016], ["Ga", 0.3374, 0.6693, 0.0082], ["Ga", 0.3333, 0.1654, 0.0021], ["Ga", 0.5056, 0.5057, 0.0019], ["Ga", 0.6701, 0.8409, 0.9966], ["Ga", 0.5047, 0.002, 0.001], ["Ga", 0.6665, 0.3325, 0.004], ["Ga", 0.8492, 0.6617, 0.9946], ["Ga", 0.8372, 0.1681, 0.9997], ["N", 0.1694, 0.665, 0.0146], ["N", 0.3361, 0.9984, 0.0143], ["N", 0.1672, 0.1664, 0.0144], ["N", 0.3381, 0.5032, 0.0153], ["N", 0.5044, 0.8369, 0.0142], ["N", 0.4957, 0.3349, 0.0146], ["N", 0.6762, 0.6719, 0.0111], ["N", 0.8383, 0.999, 0.0128], ["N", 0.6696, 0.1645, 0.015], ["N", 0.8266, 0.4958, 0.0164], ["N", 0.0037, 0.8302, 0.0136], ["N", 0.0034, 0.3417, 0.0119], ["Ga", 0.1648, 0.6662, 0.0568], ["Ga", 0.3334, 0.9991, 0.0561], ["Ga", 0.1662, 0.1656, 0.0563], ["Ga", 0.3341, 0.4989, 0.0574], ["Ga", 0.5032, 0.8359, 0.0567], ["Ga", 0.4994, 0.3337, 0.0566], ["Ga", 0.6704, 0.6687, 0.0541], ["Ga", 0.8339, 0.9994, 0.0551], ["Ga", 0.6676, 0.1665, 0.0564], ["Ga", 0.8329, 0.5009, 0.0567], ["Ga", 0.999, 0.8316, 0.0553], ["Ga", 0.9996, 0.335, 0.055], ["N", 0.0, 0.5, 0.0695], ["N", 0.1667, 0.8333, 0.0695], ["N", 0.0, 0.0, 0.0695], ["N", 0.1667, 0.3333, 0.0695], ["N", 0.3333, 0.6667, 0.0695], ["N", 0.3333, 0.1667, 0.0695], ["N", 0.5, 0.5, 0.0695], ["N", 0.6667, 0.8333, 0.0695], ["N", 0.5, 0.0, 0.0695], ["N", 0.6667, 0.3333, 0.0695], ["N", 0.8333, 0.6667, 0.0695], ["N", 0.8333, 0.1667, 0.0695], ["Ga", 0.0, 0.5, 0.1116], ["Ga", 0.1667, 0.8333, 0.1116], ["Ga", 0.0, 0.0, 0.1116], ["Ga", 0.1667, 0.3333, 0.1116], ["Ga", 0.3333, 0.6667, 0.1116], ["Ga", 0.3333, 0.1667, 0.1116], ["Ga", 0.5, 0.5, 0.1116], ["Ga", 0.6667, 0.8333, 0.1116], ["Ga", 0.5, 0.0, 0.1116], ["Ga", 0.6667, 0.3333, 0.1116], ["Ga", 0.8333, 0.6667, 0.1116], ["Ga", 0.8333, 0.1667, 0.1116], ["N", 0.1667, 0.6667, 0.1253], ["N", 0.3333, 1.0, 0.1253], ["N", 0.1667, 0.1667, 0.1253], ["N", 0.3333, 0.5, 0.1253], ["N", 0.5, 0.8333, 0.1253], ["N", 0.5, 0.3333, 0.1253], ["N", 0.6667, 0.6667, 0.1253], ["N", 0.8333, 1.0, 0.1253], ["N", 0.6667, 0.1667, 0.1253], ["N", 0.8333, 0.5, 0.1253], ["N", 0.0, 0.8333, 0.1253], ["N", 1.0, 0.3333, 0.1253], ["Ga", 0.1667, 0.6667, 0.1674], ["Ga", 0.3333, 1.0, 0.1674], ["Ga", 0.1667, 0.1667, 0.1674], ["Ga", 0.3333, 0.5, 0.1674], ["Ga", 0.5, 0.8333, 0.1674], ["Ga", 0.5, 0.3333, 0.1674], ["Ga", 0.6667, 0.6667, 0.1674], ["Ga", 0.8333, 1.0, 0.1674], ["Ga", 0.6667, 0.1667, 0.1674], ["Ga", 0.8333, 0.5, 0.1674], ["Ga", 0.0, 0.8333, 0.1674], ["Ga", 1.0, 0.3333, 0.1674], ["N", 0.0, 0.5, 0.1811], ["N", 0.1667, 0.8333, 0.1811], ["N", 0.0, 0.0, 0.1811], ["N", 0.1667, 0.3333, 0.1811], ["N", 0.3333, 0.6667, 0.1811], ["N", 0.3333, 0.1667, 0.1811], ["N", 0.5, 0.5, 0.1811], ["N", 0.6667, 0.8333, 0.1811], ["N", 0.5, 0.0, 0.1811], ["N", 0.6667, 0.3333, 0.1811], ["N", 0.8333, 0.6667, 0.1811], ["N", 0.8333, 0.1667, 0.1811], ["Ga", 0.0, 0.5, 0.2232], ["Ga", 0.1667, 0.8333, 0.2232], ["Ga", 0.0, 0.0, 0.2232], ["Ga", 0.1667, 0.3333, 0.2232], ["Ga", 0.3333, 0.6667, 0.2232], ["Ga", 0.3333, 0.1667, 0.2232], ["Ga", 0.5, 0.5, 0.2232], ["Ga", 0.6667, 0.8333, 0.2232], ["Ga", 0.5, 0.0, 0.2232], ["Ga", 0.6667, 0.3333, 0.2232], ["Ga", 0.8333, 0.6667, 0.2232], ["Ga", 0.8333, 0.1667, 0.2232], ["N", 0.1667, 0.6667, 0.2369], ["N", 0.3333, 1.0, 0.2369], ["N", 0.1667, 0.1667, 0.2369], ["N", 0.3333, 0.5, 0.2369], ["N", 0.5, 0.8333, 0.2369], ["N", 0.5, 0.3333, 0.2369], ["N", 0.6667, 0.6667, 0.2369], ["N", 0.8333, 1.0, 0.2369], ["N", 0.6667, 0.1667, 0.2369], ["N", 0.8333, 0.5, 0.2369], ["N", 0.0, 0.8333, 0.2369], ["N", 1.0, 0.3333, 0.2369], ["H", 0.3333, 1.0, 0.2588], ["H", 0.1667, 0.1667, 0.2588], ["H", 0.3333, 0.5, 0.2588], ["H", 0.5, 0.8333, 0.2588], ["H", 0.6667, 0.6667, 0.2588], ["H", 0.6667, 0.1667, 0.2588], ["H", 0.8333, 0.5, 0.2588], ["H", 0.0, 0.8333, 0.2588], ["H", 1.0, 0.3333, 0.2588], ["O", 0.9092, 0.4615, 0.6879], ["Al", 0.5863, 0.9461, 0.932], ["Si", 0.9942, 0.7246, 0.7621], ["O", 0.0015, 0.3775, 0.7854], ["N", 0.9174, 0.1621, 0.8687], ["O", 0.2546, 0.1544, 0.8116], ["O", 0.9703, 0.2078, 0.6851], ["O", 0.4604, 0.8465, 0.9065], ["O", 0.9695, 0.0241, 0.6483], ["O", 0.1017, 0.6081, 0.9185], ["O", 0.5723, 0.9877, 0.789], ["N", 0.7255, 0.068, 0.9042], ["O", 0.5188, 0.6595, 0.8622], ["O", 0.9751, 0.9841, 0.822], ["O", 0.9751, 0.7362, 0.8567], ["N", 0.5411, 0.1055, 0.7388], ["Si", 0.4195, 0.2073, 0.8091], ["N", 0.9627, 0.6095, 0.9689], ["O", 0.2298, 0.3418, 0.9651], ["Si", 0.2107, 0.8868, 0.6767], ["Si", 0.2918, 0.2292, 0.8978], ["N", 0.3787, 0.4091, 0.7121], ["O", 0.8185, 0.888, 0.7708], ["Al", 0.6283, 0.7673, 0.7692], ["O", 0.5264, 0.3466, 0.8279], ["Si", 0.4159, 0.8688, 0.8747], ["Si", 0.6705, 0.1191, 0.6537], ["O", 0.8967, 0.6624, 0.6569], ["O", 0.6653, 0.2981, 0.8709], ["O", 0.0876, 0.6486, 0.7688], ["O", 0.1043, 0.3047, 0.6409], ["Al", 0.9915, 0.3585, 0.6662], ["O", 0.4649, 0.2516, 0.7761], ["Al", 0.8344, 0.4824, 0.7221], ["O", 0.0861, 0.5963, 0.825], ["O", 0.6787, 0.552, 0.8673], ["Si", 0.2024, 0.6099, 0.8466], ["Al", 0.5758, 0.5017, 0.718], ["O", 0.4462, 0.0307, 0.8749], ["O", 0.1977, 0.9072, 0.6431], ["Si", 0.1022, 0.9825, 0.7279], ["O", 0.1488, 0.7105, 0.6795], ["O", 0.0183, 0.3401, 0.9218], ["N", 0.0463, 0.8103, 0.9194], ["Si", 0.6669, 0.4253, 0.8469], ["O", 0.9179, 0.0126, 0.9171], ["Si", 0.2845, 0.4936, 0.7154], ["O", 0.0308, 0.5156, 0.642], ["Si", 0.0846, 0.2885, 0.8609], ["O", 0.3646, 0.9462, 0.6915], ["O", 0.6944, 0.8567, 0.6942], ["O", 0.7761, 0.8471, 0.8752], ["Si", 0.0974, 0.1332, 0.8098], ["O", 0.6345, 0.3149, 0.9656], ["O", 0.1815, 0.4799, 0.6863], ["O", 0.212, 0.8381, 0.9597], ["N", 0.5668, 0.8575, 0.7446], ["Si", 0.0677, 0.177, 0.6641], ["O", 0.7174, 0.284, 0.777], ["Al", 0.286, 0.6549, 0.6742], ["O", 0.6581, 0.5766, 0.6858], ["N", 0.133, 0.4619, 0.8706], ["Si", 0.3404, 0.4408, 0.9419], ["O", 0.7014, 0.1467, 0.8336], ["Si", 0.07, 0.6998, 0.9421], ["Al", 0.0933, 0.7683, 0.8827], ["O", 0.5269, 0.033, 0.9592], ["O", 0.1162, 0.2682, 0.8281], ["O", 0.5336, 0.0992, 0.6371], ["Si", 0.5084, 0.1875, 0.8843], ["Si", 0.8312, 0.0067, 0.8869], ["O", 0.9717, 0.0133, 0.7275], ["Si", 0.618, 0.0195, 0.7554], ["O", 0.8269, 0.1434, 0.9619], ["O", 0.3791, 0.3505, 0.9212], ["N", 0.7374, 0.7652, 0.6387], ["O", 0.0992, 0.8926, 0.7557], ["Si", 0.5719, 0.7691, 0.716], ["O", 0.8226, 0.2532, 0.6425], ["Al", 0.891, 0.1706, 0.9282], ["Si", 0.6538, 0.6776, 0.8781], ["Si", 0.3191, 0.241, 0.7033], ["O", 0.0551, 0.9826, 0.9619], ["O", 0.0477, 0.1397, 0.777], ["O", 0.4113, 0.2491, 0.8752], ["Si", 0.0862, 0.504, 0.7608], ["O", 0.535, 0.1941, 0.918], ["O", 0.4425, 0.0802, 0.8195], ["Al", 0.7593, 0.1805, 0.8682], ["O", 0.6414, 0.1338, 0.6872], ["Al", 0.2009, 0.9858, 0.9429], ["O", 0.242, 0.1341, 0.7299], ["O", 0.3561, 0.1303, 0.9622], ["Al", 0.9558, 0.6371, 0.8262], ["N", 0.2197, 0.5082, 0.7455], ["O", 0.925, 0.7269, 0.7958], ["O", 0.4105, 0.6687, 0.7018], ["Si", 0.5174, 0.1755, 0.9514], ["O", 0.6212, 0.6559, 0.9121], ["N", 0.6319, 0.7432, 0.8083], ["Si", 0.5894, 0.2659, 0.7556], ["O", 0.4438, 0.2087, 0.6944], ["O", 0.9259, 0.4076, 0.7406], ["O", 0.1774, 0.2516, 0.8825], ["Al", 0.9334, 0.8755, 0.9347], ["Al", 0.782, 0.9136, 0.6618], ["O", 0.2319, 0.0773, 0.9112], ["O", 0.3604, 0.7063, 0.6422], ["Si", 0.6313, 0.6966, 0.9452], ["Si", 0.1358, 0.4847, 0.9079], ["O", 0.1092, 0.9142, 0.6971], ["Si", 0.722, 0.6179, 0.6546], ["O", 0.7918, 0.7347, 0.9548], ["N", 0.6166, 0.8312, 0.9568], ["N", 0.6483, 0.3964, 0.7319], ["Si", 0.9124, 0.0468, 0.7568], ["O", 0.496, 0.545, 0.9597], ["O", 0.3345, 0.6241, 0.8271], ["N", 0.6518, 0.4904, 0.629], ["O", 0.2862, 0.5302, 0.9243], ["N", 0.5111, 0.8815, 0.8436], ["Si", 0.8592, 0.2866, 0.767], ["Si", 0.4955, 0.0985, 0.7032], ["Si", 0.9876, 0.5946, 0.6665], ["O", 0.595, 0.6551, 0.7368], ["N", 0.2439, 0.7521, 0.8694], ["O", 0.6944, 0.9907, 0.6453], ["O", 0.8034, 0.4774, 0.829], ["N", 0.8896, 0.6549, 0.7344], ["Si", 0.5045, 0.7274, 0.8319], ["Al", 0.8398, 0.8333, 0.8062], ["O", 0.2098, 0.1895, 0.676], ["Si", 0.5553, 0.025, 0.8215], ["N", 0.8059, 0.1197, 0.7561]]}, "structure_after_r2scan": {"lattice_angstrom": [[9.567, 5.524, 0.0], [-9.567, 5.524, 0.0], [0.0, 0.0, 46.554]], "sites_fractional": [["Ga", 0.0033, 0.5059, 0.6013], ["Ga", 0.1668, 0.8385, 0.6049], ["Ga", 0.9903, 0.9969, 0.6056], ["Ga", 0.1643, 0.3351, 0.6028], ["Ga", 0.3389, 0.6735, 0.6042], ["Ga", 0.3301, 0.1619, 0.5959], ["Ga", 0.5133, 0.4981, 0.6024], ["Ga", 0.668, 0.8274, 0.6053], ["Ga", 0.505, 0.0097, 0.6012], ["Ga", 0.6647, 0.35, 0.6042], ["Ga", 0.8145, 0.6663, 0.603], ["Ga", 0.8331, 0.1786, 0.6027], ["N", 0.1709, 0.6741, 0.59], ["N", 0.331, 0.9967, 0.588], ["N", 0.161, 0.1631, 0.5909], ["N", 0.3374, 0.5, 0.5918], ["N", 0.5061, 0.84, 0.5901], ["N", 0.4915, 0.3253, 0.5863], ["N", 0.6582, 0.6677, 0.5847], ["N", 0.8319, 0.0058, 0.5906], ["N", 0.6712, 0.1817, 0.588], ["N", 0.8396, 0.5082, 0.5888], ["N", 0.996, 0.8343, 0.5915], ["N", 0.0023, 0.3392, 0.5882], ["Ga", 0.1676, 0.6682, 0.5476], ["Ga", 0.3331, 0.9979, 0.5461], ["Ga", 0.1639, 0.1657, 0.5469], ["Ga", 0.3352, 0.5008, 0.5483], ["Ga", 0.5021, 0.8338, 0.5479], ["Ga", 0.5009, 0.3338, 0.5454], ["Ga", 0.6661, 0.6672, 0.5452], ["Ga", 0.8322, 1.0, 0.5481], ["Ga", 0.668, 0.1696, 0.5469], ["Ga", 0.834, 0.5009, 0.5473], ["Ga", 0.9989, 0.833, 0.5484], ["Ga", 0.9993, 0.3338, 0.5467], ["N", 0.0, 0.5, 0.5331], ["N", 0.1667, 0.8333, 0.5331], ["N", 0.0, 0.0, 0.5331], ["N", 0.1667, 0.3333, 0.5331], ["N", 0.3333, 0.6667, 0.5331], ["N", 0.3333, 0.1667, 0.5331], ["N", 0.5, 0.5, 0.5331], ["N", 0.6667, 0.8333, 0.5331], ["N", 0.5, 0.0, 0.5331], ["N", 0.6667, 0.3333, 0.5331], ["N", 0.8333, 0.6667, 0.5331], ["N", 0.8333, 0.1667, 0.5331], ["Ga", 0.0, 0.5, 0.4911], ["Ga", 0.1667, 0.8333, 0.4911], ["Ga", 0.0, 0.0, 0.4911], ["Ga", 0.1667, 0.3333, 0.4911], ["Ga", 0.3333, 0.6667, 0.4911], ["Ga", 0.3333, 0.1667, 0.4911], ["Ga", 0.5, 0.5, 0.4911], ["Ga", 0.6667, 0.8333, 0.4911], ["Ga", 0.5, 0.0, 0.4911], ["Ga", 0.6667, 0.3333, 0.4911], ["Ga", 0.8333, 0.6667, 0.4911], ["Ga", 0.8333, 0.1667, 0.4911], ["N", 0.1667, 0.6667, 0.4774], ["N", 0.3333, 1.0, 0.4774], ["N", 0.1667, 0.1667, 0.4774], ["N", 0.3333, 0.5, 0.4774], ["N", 0.5, 0.8333, 0.4774], ["N", 0.5, 0.3333, 0.4774], ["N", 0.6667, 0.6667, 0.4774], ["N", 0.8333, 1.0, 0.4774], ["N", 0.6667, 0.1667, 0.4774], ["N", 0.8333, 0.5, 0.4774], ["N", 0.0, 0.8333, 0.4774], ["N", 1.0, 0.3333, 0.4774], ["Ga", 0.1667, 0.6667, 0.4353], ["Ga", 0.3333, 1.0, 0.4353], ["Ga", 0.1667, 0.1667, 0.4353], ["Ga", 0.3333, 0.5, 0.4353], ["Ga", 0.5, 0.8333, 0.4353], ["Ga", 0.5, 0.3333, 0.4353], ["Ga", 0.6667, 0.6667, 0.4353], ["Ga", 0.8333, 1.0, 0.4353], ["Ga", 0.6667, 0.1667, 0.4353], ["Ga", 0.8333, 0.5, 0.4353], ["Ga", 0.0, 0.8333, 0.4353], ["Ga", 1.0, 0.3333, 0.4353], ["N", 0.0, 0.5, 0.4216], ["N", 0.1667, 0.8333, 0.4216], ["N", 0.0, 0.0, 0.4216], ["N", 0.1667, 0.3333, 0.4216], ["N", 0.3333, 0.6667, 0.4216], ["N", 0.3333, 0.1667, 0.4216], ["N", 0.5, 0.5, 0.4216], ["N", 0.6667, 0.8333, 0.4216], ["N", 0.5, 0.0, 0.4216], ["N", 0.6667, 0.3333, 0.4216], ["N", 0.8333, 0.6667, 0.4216], ["N", 0.8333, 0.1667, 0.4216], ["Ga", 0.0, 0.5, 0.3795], ["Ga", 0.1667, 0.8333, 0.3795], ["Ga", 0.0, 0.0, 0.3795], ["Ga", 0.1667, 0.3333, 0.3795], ["Ga", 0.3333, 0.6667, 0.3795], ["Ga", 0.3333, 0.1667, 0.3795], ["Ga", 0.5, 0.5, 0.3795], ["Ga", 0.6667, 0.8333, 0.3795], ["Ga", 0.5, 0.0, 0.3795], ["Ga", 0.6667, 0.3333, 0.3795], ["Ga", 0.8333, 0.6667, 0.3795], ["Ga", 0.8333, 0.1667, 0.3795], ["N", 0.1667, 0.6667, 0.3658], ["N", 0.3333, 1.0, 0.3658], ["N", 0.1667, 0.1667, 0.3658], ["N", 0.3333, 0.5, 0.3658], ["N", 0.5, 0.8333, 0.3658], ["N", 0.5, 0.3333, 0.3658], ["N", 0.6667, 0.6667, 0.3658], ["N", 0.8333, 1.0, 0.3658], ["N", 0.6667, 0.1667, 0.3658], ["N", 0.8333, 0.5, 0.3658], ["N", 0.0, 0.8333, 0.3658], ["N", 1.0, 0.3333, 0.3658], ["H", 0.3333, 1.0, 0.3439], ["H", 0.1667, 0.1667, 0.3439], ["H", 0.3333, 0.5, 0.3439], ["H", 0.5, 0.8333, 0.3439], ["H", 0.6667, 0.6667, 0.3439], ["H", 0.6667, 0.1667, 0.3439], ["H", 0.8333, 0.5, 0.3439], ["H", 0.0, 0.8333, 0.3439], ["H", 1.0, 0.3333, 0.3439], ["Ga", 0.9904, 0.5058, 0.9982], ["Ga", 0.1687, 0.8274, 0.9998], ["Ga", 0.004, 0.9941, 0.9996], ["Ga", 0.1688, 0.3328, 0.001], ["Ga", 0.3367, 0.668, 0.0073], ["Ga", 0.3318, 0.1635, 0.0013], ["Ga", 0.5035, 0.5031, 0.0013], ["Ga", 0.6675, 0.8374, 0.996], ["Ga", 0.5035, 0.0002, 0.0003], ["Ga", 0.6647, 0.3302, 0.0032], ["Ga", 0.8482, 0.6593, 0.9941], ["Ga", 0.8358, 0.1653, 0.9991], ["N", 0.1683, 0.6635, 0.0143], ["N", 0.335, 0.9967, 0.014], ["N", 0.1655, 0.1632, 0.0141], ["N", 0.3368, 0.5015, 0.0149], ["N", 0.5035, 0.8359, 0.014], ["N", 0.4941, 0.3327, 0.0142], ["N", 0.674, 0.6693, 0.011], ["N", 0.8366, 0.9962, 0.0125], ["N", 0.6686, 0.1627, 0.0146], ["N", 0.8247, 0.4933, 0.0161], ["N", 0.0027, 0.8281, 0.0134], ["N", 0.0024, 0.3394, 0.0115], ["Ga", 0.1648, 0.6662, 0.0565], ["Ga", 0.3334, 0.999, 0.0558], ["Ga", 0.1659, 0.1651, 0.0559], ["Ga", 0.334, 0.4989, 0.057], ["Ga", 0.503, 0.8359, 0.0564], ["Ga", 0.4992, 0.3335, 0.0562], ["Ga", 0.67, 0.6683, 0.0538], ["Ga", 0.8337, 0.9989, 0.0548], ["Ga", 0.6675, 0.1663, 0.056], ["Ga", 0.8323, 0.5005, 0.0564], ["Ga", 0.9989, 0.8315, 0.055], ["Ga", 0.9995, 0.3347, 0.0546], ["N", 0.0, 0.5, 0.0695], ["N", 0.1667, 0.8333, 0.0695], ["N", 0.0, 0.0, 0.0695], ["N", 0.1667, 0.3333, 0.0695], ["N", 0.3333, 0.6667, 0.0695], ["N", 0.3333, 0.1667, 0.0695], ["N", 0.5, 0.5, 0.0695], ["N", 0.6667, 0.8333, 0.0695], ["N", 0.5, 0.0, 0.0695], ["N", 0.6667, 0.3333, 0.0695], ["N", 0.8333, 0.6667, 0.0695], ["N", 0.8333, 0.1667, 0.0695], ["Ga", 0.0, 0.5, 0.1116], ["Ga", 0.1667, 0.8333, 0.1116], ["Ga", 0.0, 0.0, 0.1116], ["Ga", 0.1667, 0.3333, 0.1116], ["Ga", 0.3333, 0.6667, 0.1116], ["Ga", 0.3333, 0.1667, 0.1116], ["Ga", 0.5, 0.5, 0.1116], ["Ga", 0.6667, 0.8333, 0.1116], ["Ga", 0.5, 0.0, 0.1116], ["Ga", 0.6667, 0.3333, 0.1116], ["Ga", 0.8333, 0.6667, 0.1116], ["Ga", 0.8333, 0.1667, 0.1116], ["N", 0.1667, 0.6667, 0.1253], ["N", 0.3333, 1.0, 0.1253], ["N", 0.1667, 0.1667, 0.1253], ["N", 0.3333, 0.5, 0.1253], ["N", 0.5, 0.8333, 0.1253], ["N", 0.5, 0.3333, 0.1253], ["N", 0.6667, 0.6667, 0.1253], ["N", 0.8333, 1.0, 0.1253], ["N", 0.6667, 0.1667, 0.1253], ["N", 0.8333, 0.5, 0.1253], ["N", 0.0, 0.8333, 0.1253], ["N", 1.0, 0.3333, 0.1253], ["Ga", 0.1667, 0.6667, 0.1674], ["Ga", 0.3333, 1.0, 0.1674], ["Ga", 0.1667, 0.1667, 0.1674], ["Ga", 0.3333, 0.5, 0.1674], ["Ga", 0.5, 0.8333, 0.1674], ["Ga", 0.5, 0.3333, 0.1674], ["Ga", 0.6667, 0.6667, 0.1674], ["Ga", 0.8333, 1.0, 0.1674], ["Ga", 0.6667, 0.1667, 0.1674], ["Ga", 0.8333, 0.5, 0.1674], ["Ga", 0.0, 0.8333, 0.1674], ["Ga", 1.0, 0.3333, 0.1674], ["N", 0.0, 0.5, 0.1811], ["N", 0.1667, 0.8333, 0.1811], ["N", 0.0, 0.0, 0.1811], ["N", 0.1667, 0.3333, 0.1811], ["N", 0.3333, 0.6667, 0.1811], ["N", 0.3333, 0.1667, 0.1811], ["N", 0.5, 0.5, 0.1811], ["N", 0.6667, 0.8333, 0.1811], ["N", 0.5, 0.0, 0.1811], ["N", 0.6667, 0.3333, 0.1811], ["N", 0.8333, 0.6667, 0.1811], ["N", 0.8333, 0.1667, 0.1811], ["Ga", 0.0, 0.5, 0.2232], ["Ga", 0.1667, 0.8333, 0.2232], ["Ga", 0.0, 0.0, 0.2232], ["Ga", 0.1667, 0.3333, 0.2232], ["Ga", 0.3333, 0.6667, 0.2232], ["Ga", 0.3333, 0.1667, 0.2232], ["Ga", 0.5, 0.5, 0.2232], ["Ga", 0.6667, 0.8333, 0.2232], ["Ga", 0.5, 0.0, 0.2232], ["Ga", 0.6667, 0.3333, 0.2232], ["Ga", 0.8333, 0.6667, 0.2232], ["Ga", 0.8333, 0.1667, 0.2232], ["N", 0.1667, 0.6667, 0.2369], ["N", 0.3333, 1.0, 0.2369], ["N", 0.1667, 0.1667, 0.2369], ["N", 0.3333, 0.5, 0.2369], ["N", 0.5, 0.8333, 0.2369], ["N", 0.5, 0.3333, 0.2369], ["N", 0.6667, 0.6667, 0.2369], ["N", 0.8333, 1.0, 0.2369], ["N", 0.6667, 0.1667, 0.2369], ["N", 0.8333, 0.5, 0.2369], ["N", 0.0, 0.8333, 0.2369], ["N", 1.0, 0.3333, 0.2369], ["H", 0.3333, 1.0, 0.2588], ["H", 0.1667, 0.1667, 0.2588], ["H", 0.3333, 0.5, 0.2588], ["H", 0.5, 0.8333, 0.2588], ["H", 0.6667, 0.6667, 0.2588], ["H", 0.6667, 0.1667, 0.2588], ["H", 0.8333, 0.5, 0.2588], ["H", 0.0, 0.8333, 0.2588], ["H", 1.0, 0.3333, 0.2588], ["O", 0.901, 0.4471, 0.6879], ["Al", 0.5779, 0.9357, 0.9311], ["Si", 0.9892, 0.7147, 0.7604], ["O", 0.9929, 0.3646, 0.785], ["N", 0.909, 0.1536, 0.8685], ["O", 0.2453, 0.142, 0.8112], ["O", 0.9642, 0.197, 0.6847], ["O", 0.4508, 0.8356, 0.9061], ["O", 0.9657, 0.0179, 0.6476], ["O", 0.0991, 0.598, 0.9194], ["O", 0.5644, 0.9737, 0.7886], ["N", 0.7175, 0.0581, 0.9038], ["O", 0.5079, 0.6478, 0.8623], ["O", 0.9651, 0.9727, 0.8216], ["O", 0.9678, 0.7296, 0.855], ["N", 0.5316, 0.0923, 0.7384], ["Si", 0.4101, 0.1949, 0.8083], ["N", 0.9576, 0.604, 0.9684], ["O", 0.23, 0.3349, 0.9649], ["Si", 0.2059, 0.8768, 0.6767], ["Si", 0.2855, 0.2205, 0.8969], ["N", 0.3725, 0.3982, 0.7112], ["O", 0.809, 0.8765, 0.7705], ["Al", 0.6188, 0.7562, 0.7691], ["O", 0.517, 0.3352, 0.8271], ["Si", 0.4067, 0.8583, 0.8741], ["Si", 0.6647, 0.1057, 0.6538], ["O", 0.889, 0.6482, 0.6566], ["O", 0.6582, 0.2883, 0.8699], ["O", 0.08, 0.6367, 0.769], ["O", 0.0981, 0.2965, 0.6405], ["Al", 0.9847, 0.3501, 0.6671], ["O", 0.4558, 0.239, 0.7754], ["Al", 0.8267, 0.475, 0.723], ["O", 0.0738, 0.5806, 0.8253], ["O", 0.6692, 0.5414, 0.8666], ["Si", 0.1933, 0.5989, 0.8465], ["Al", 0.5689, 0.49, 0.7182], ["O", 0.4378, 0.0209, 0.8747], ["O", 0.1936, 0.898, 0.643], ["Si", 0.0951, 0.9704, 0.7279], ["O", 0.1428, 0.7003, 0.6794], ["O", 0.0143, 0.3299, 0.9217], ["N", 0.0395, 0.8005, 0.9182], ["Si", 0.658, 0.4154, 0.8459], ["O", 0.91, 0.0018, 0.9163], ["Si", 0.2776, 0.4816, 0.7153], ["O", 0.0233, 0.5065, 0.6423], ["Si", 0.0767, 0.2784, 0.8605], ["O", 0.3605, 0.9327, 0.6908], ["O", 0.6862, 0.842, 0.6933], ["O", 0.766, 0.8379, 0.8741], ["Si", 0.0884, 0.1215, 0.8095], ["O", 0.6295, 0.3088, 0.965], ["O", 0.1745, 0.4695, 0.6859], ["O", 0.2059, 0.8324, 0.9591], ["N", 0.5606, 0.8469, 0.7438], ["Si", 0.0638, 0.1701, 0.6638], ["O", 0.7083, 0.2702, 0.7764], ["Al", 0.2807, 0.6455, 0.6745], ["O", 0.6489, 0.5676, 0.6857], ["N", 0.127, 0.452, 0.8707], ["Si", 0.338, 0.4333, 0.9412], ["O", 0.6932, 0.1349, 0.833], ["Si", 0.0647, 0.6923, 0.9412], ["Al", 0.0856, 0.7622, 0.881], ["O", 0.5229, 0.0271, 0.9586], ["O", 0.1074, 0.257, 0.8277], ["O", 0.529, 0.0875, 0.6369], ["Si", 0.5015, 0.1783, 0.8836], ["Si", 0.8226, 0.9972, 0.8863], ["O", 0.9637, 0.0, 0.7271], ["Si", 0.6099, 0.0077, 0.755], ["O", 0.8252, 0.136, 0.9616], ["O", 0.3746, 0.343, 0.9201], ["N", 0.7413, 0.7581, 0.6378], ["O", 0.0978, 0.8851, 0.7558], ["Si", 0.5657, 0.7564, 0.7159], ["O", 0.8166, 0.2409, 0.6423], ["Al", 0.884, 0.1615, 0.9275], ["Si", 0.6454, 0.668, 0.8773], ["Si", 0.3132, 0.23, 0.7028], ["O", 0.0502, 0.9756, 0.9612], ["O", 0.04, 0.1279, 0.7766], ["O", 0.4037, 0.2389, 0.8742], ["Si", 0.0776, 0.4921, 0.7606], ["O", 0.5305, 0.1885, 0.9173], ["O", 0.4339, 0.0683, 0.8187], ["Al", 0.7505, 0.171, 0.8675], ["O", 0.6346, 0.1204, 0.687], ["Al", 0.1966, 0.9798, 0.9423], ["O", 0.2336, 0.1237, 0.729], ["O", 0.3519, 0.1248, 0.9616], ["Al", 0.9479, 0.6278, 0.8247], ["N", 0.2121, 0.4979, 0.7451], ["O", 0.916, 0.7159, 0.7943], ["O", 0.4044, 0.6561, 0.7014], ["Si", 0.5129, 0.1693, 0.9507], ["O", 0.6173, 0.6483, 0.9115], ["N", 0.6231, 0.731, 0.8082], ["Si", 0.5809, 0.2538, 0.755], ["O", 0.4343, 0.1933, 0.6931], ["O", 0.9186, 0.3968, 0.7405], ["O", 0.1683, 0.2391, 0.8821], ["Al", 0.929, 0.8678, 0.9338], ["Al", 0.7797, 0.9033, 0.6619], ["O", 0.2269, 0.0692, 0.9106], ["O", 0.3538, 0.6967, 0.6422], ["Si", 0.6273, 0.6897, 0.9445], ["Si", 0.1308, 0.475, 0.9077], ["O", 0.1057, 0.9074, 0.6964], ["Si", 0.716, 0.6075, 0.655], ["O", 0.7878, 0.729, 0.9544], ["N", 0.6087, 0.822, 0.9564], ["N", 0.6394, 0.3831, 0.7312], ["Si", 0.9043, 0.0345, 0.7564], ["O", 0.4937, 0.5371, 0.9591], ["O", 0.325, 0.6136, 0.8269], ["N", 0.6429, 0.4822, 0.6291], ["O", 0.2827, 0.5219, 0.9238], ["N", 0.5017, 0.8701, 0.8432], ["Si", 0.851, 0.2744, 0.7666], ["Si", 0.4885, 0.0863, 0.703], ["Si", 0.9804, 0.5835, 0.6676], ["O", 0.5874, 0.643, 0.7368], ["N", 0.2345, 0.7429, 0.8688], ["O", 0.6895, 0.9775, 0.6448], ["O", 0.7934, 0.4695, 0.8276], ["N", 0.8969, 0.6526, 0.7312], ["Si", 0.4953, 0.7157, 0.8317], ["Al", 0.8317, 0.8207, 0.8056], ["O", 0.2066, 0.1828, 0.6748], ["Si", 0.5467, 0.0132, 0.8209], ["N", 0.7985, 0.1083, 0.7552]]}, "definitions": "The barrier for holes is the channel's valence edge less the insulator's, and that for electrons is the insulator's conduction edge less the channel's. By our own rule, the glass's valence edge passes over one filled level for every 20 anions, which in oxides usually puts it 0.2 to 0.7 eV under the highest, and with nitrogen can put it further. Its conduction edge passes over up to as many empty levels that are spread over fewer than ten atoms.", "run_times": ["r²SCAN and HSE06 on the channel's crystal (4 atoms): 11 s on 16 vCPUs (Intel Xeon).", "melt, quench and vibrations of the glass with PET-MAD, 6 runs (118 atoms): 1,729 to 2,228 s each on 4 vCPUs (AMD EPYC).", "r²SCAN relaxation of the glass in the DFT code, 6 runs (118 atoms): 76 to 259 s each on 16 vCPUs (AMD EPYC, Intel Xeon).", "levels of the glass in the DFT code, once with HSE06 and twice with dielectric-dependent PBE0, 6 runs (118 atoms): 146 to 494 s each on 16 vCPUs (AMD EPYC, Intel Xeon).", "melt and quench of the insulator on the channel with PET-MAD, 10 runs (302 atoms): 1,035 to 1,381 s each on 16 vCPUs (AMD EPYC, Intel Xeon).", "r²SCAN relaxation of the stack in the DFT code, 10 runs (392 atoms): 375 to 962 s each on 16 vCPUs (AMD EPYC, Intel Xeon)."]}